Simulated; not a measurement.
{"formula": "Hf2Co2Si", "space_group": "Cmmm", "property": "relaxed structure and formation energy", "method": {"name": "r²SCAN", "program": "dft", "known_error": "On magnetic metals in our tests, it missed measured formation enthalpies by 0.08 eV per atom and volumes by 2% on average. Its competing phases and elements may have used any of our builds. Put on one zero, their energies agreed within 0.13 meV per atom in nine of ten, but about one magnetic run in fifty ended in another state."}, "notes": ["The values with spin–orbit coupling rest on a further run, with no atom moved and the spins started along c. All the others leave it out.", "The hull is built from a list of measured and predicted phases of these elements, in the same method. Most of those were relaxed by a learned potential and then loosely by DFT, which in a few left the potential's cell as it was.", "In our tests the cohesive energies of 22 transition metals missed by 0.4 eV per atom on average, and a compound carries its elements' errors in proportion.", "The states at the Fermi level are averaged over about 0.1 eV.", "The formation energy is relative to hcp Hf, ferromagnetic fcc Co (lower in r²SCAN than its usual form) and diamond Si.", "Our list of phases has no other structure of this formula, so none was compared.", "r²SCAN puts the magnetic metals Cr, Fe and Co too low in energy beside many of their compounds, so one that has been made can seem unstable, most of all where that element is among its competing phases. In our tests, the formation energies of CoSb, Co₂P, Zr₂Co, HfCo₂, FeGe, FeSi and Cr₃Si lay about 0.1 to 0.2 eV per atom above measured ones, but those of Pt's alloys with Cr or Fe (CrPt₃, FePt, FePt₃ and Fe₃Pt) lay about as far below.", "r²SCAN can give a metal moments that are too large, or that the real one lacks, and can choose the wrong order."], "values": {"formation_energy_eV_per_atom": -0.386, "energy_above_hull_meV_per_atom": 261, "cohesive_energy_eV_per_atom": 5.76, "band_gap_eV": 0.0, "states_at_fermi_level_per_eV_per_atom": 0.68, "unenhanced_sommerfeld_coefficient_mJ_per_K2_per_mol_of_atoms": 1.61, "density_g_per_cm3": 10.73, "volume_Å3_per_atom": 15.57, "magnetic_order": "antiferromagnetic", "kind_of_order_is_decided_in_this_method": true, "net_moment_μB_per_formula_unit": 0.0, "formation_energy_with_spin_orbit_eV_per_atom": -0.392, "band_gap_with_spin_orbit_eV": 0.0, "states_at_fermi_level_with_spin_orbit_per_eV_per_atom": 0.67, "dimensions_of_bonding": 3, "is_polar": false, "nearest_neighbours_Å": {"Co–Si": 2.26, "Hf–Co": 2.6}, "neighbours": {"Hf": "6 Co (4 at 2.60 and 2 at 2.72 Å), 4 Si at 3.07 Å and 5 Hf (2 at 3.16, 2 at 3.40 and 1 at 3.42 Å)", "Co": "1 Si at 2.26 Å, 2 Co at 2.60 Å and 6 Hf (4 at 2.60 and 2 at 2.72 Å)", "Si": "2 Co at 2.26 Å (180° apart) and 8 Hf at 3.07 Å"}, "shortest_distances_of_other_pairs_Å": {"Si–Si": 3.16}, "lowest_mixture_of_other_formulas": [{"formula": "HfCoSi", "space_group": "Pnma", "share_of_atoms": 0.6, "formation_energy_eV_per_atom": -0.804, "structure_is_from": "the Materials Project"}, {"formula": "HfCo", "space_group": "Pm-3m", "share_of_atoms": 0.4, "formation_energy_eV_per_atom": -0.412, "structure_is_from": "the Materials Project"}], "energy_above_that_mixture_meV_per_atom": 261}, "structure": {"cell": {"a": 3.987, "b": 12.352, "c": 3.162}, "sites": [["Hf", "4i", 0, 0.1384, 0], ["Co", "4j", 0, 0.3173, 0.5], ["Si", "2c", 0.5, 0, 0.5]], "relaxed_in": "r²SCAN", "before_relaxation": {"source": "a guess, made by putting other elements into a structure that a learned potential had relaxed, and scaling its cell", "space_group": "Cmmm", "cell": {"a": 3.769, "b": 13.324, "c": 3.226}, "sites": [["Hf", "4i", 0, 0.151, 0], ["Co", "4j", 0, 0.3064, 0.5], ["Si", "2c", 0.5, 0, 0.5]]}}, "notes_on_the_results": {"notes": ["DFT reaches this structure both by itself and after a learned potential has taken the relaxation's first steps. No distortion of lower symmetry was looked for, except any that an order of spins or orbitals brings, so the crystal may be unstable against one."]}, "run_times": {"relaxation_and_ground_state": ["The learned potential PET-OMat, first guess at the structure, which DFT may not use (5 atoms): 10 s on 4 vCPUs (AMD EPYC).", "r²SCAN single point, 16 runs: from 10 s (5 atoms, 560 k-points, light settings) to 39 s (10 atoms, 288 k-points, spin-polarised, light settings) on 4 vCPUs (AMD EPYC), summing to 6.4 min.", "r²SCAN single point, 3 runs (10 atoms, spin-polarised): from 14 s (576 k-points) to 19 s (336 k-points, light settings) on 16 vCPUs (AMD EPYC), summing to 48 s.", "r²SCAN relaxation, 3 runs (spin-polarised): from 17 s (10 atoms, 252 k-points, 6 steps) to 18 s (5 atoms, 1,188 k-points, 4 steps) on 16 vCPUs (AMD EPYC), summing to 53 s.", "r²SCAN relaxation, 2 runs (5 atoms, spin-polarised): 21 s (224 k-points, 2 steps) and 31 s (168 k-points, 7 steps) on 4 vCPUs (AMD EPYC).", "r²SCAN single point, 6 runs (10 atoms, spin-polarised, light settings): from 2.5 min (320 k-points) to 5.6 min (288 k-points) on 4 vCPUs (AMD EPYC), summing to 22 min.", "r²SCAN single point, 2 runs (10 atoms, 378 k-points, spin-polarised, light settings): 47 to 53 s each on 16 vCPUs (AMD EPYC).", "r²SCAN single point with band energies (10 atoms, 576 k-points, bands at 267 k-points, spin-polarised): 27 s on 16 vCPUs (AMD EPYC).", "r²SCAN single point with density of states (10 atoms, 144 k-points, 1,152-point k-mesh for the density of states, spin-polarised): 19 s on 16 vCPUs (AMD EPYC).", "r²SCAN+SOC single point with density of states (10 atoms, 144 k-points, 1,152-point k-mesh for the density of states): 81 s on 16 vCPUs (AMD EPYC).", "Together these used 3.4 vCPU-hours."]}}